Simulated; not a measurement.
{"formula": "Ag2In2Te3Se", "space_group": "C2", "property": "refractive index and optical absorption", "method": {"name": "r²SCAN+rVV10 by independent particles, moved to HSE06's gap, without excitons, local fields, phonons or spin–orbit coupling", "program": "dft", "known_error": "In our tests on 54 crystals with direct gaps over 1.2 eV, it missed the refractive index measured below the gap by 3% on average, while Abbe numbers were about a quarter too high, and absorption near the edge was often only half the measured."}, "notes": ["If p, d or f levels of Te form a band edge, spin–orbit coupling mixes them, which can shrink the spread between polarisations.", "The onsets share the error of HSE06's gap. In our tests on 80 compounds of Cu or Ag, HSE06 missed the measured gap by 0.35 eV on average, and was usually too narrow.", "The remaining notes are on the crystal's structure and ground state.", "The ground state's two gaps alone don't show whether spin–orbit coupling has inverted the bands.", "r²SCAN+rVV10 puts Cu's and Ag's filled d levels too high, so such a compound's gap is typically 0.6 to 1.1 eV too narrow, and can close.", "With spin–orbit coupling a gap in r²SCAN+rVV10 is usually too narrow, unless the bands are inverted, so it needn't be nearer the real one than the gap without."], "caution": "Some of these results are doubtful; see the notes after them.", "structure": {"cell": {"a": 13.973, "b": 6.412, "c": 6.362, "beta": 116.46}, "sites": [["Ag", "4c", 0.1181, 0, 0.8545], ["In", "4c", 0.1224, 0.4795, 0.381], ["Te", "2a", 0, 0.7389, 0], ["Te", "4c", 0.2502, 0.7359, 0.7578], ["Se", "2b", 0, 0.2462, 0.5]], "relaxed_in": "r²SCAN+rVV10", "starting_structure": "a calculated one from the Open Quantum Materials Database"}, "values": {"refractive_index_at_long_wavelengths": 2.96, "electronic_permittivity": 8.76, "refractive_index_at_589_nm": 3.42, "refractive_index_at_589_nm_by_polarisation": {"at 57° from c": 3.37, "along b": 3.41, "at 30° from a": 3.46}, "birefringence_at_long_wavelengths": 0.025, "birefringence_at_589_nm": 0.091, "abbe_number": null, "onset_of_direct_absorption_at_1_per_μm_eV": 1.06, "onset_above_band_gap_eV": 0.11, "onset_of_direct_absorption_at_10_per_μm_eV": 2.11, "direct_absorption_at_589_nm_per_μm": 9.9, "efficiency_of_an_ideal_solar_cell_0.5_μm_thick_by_direct_absorption_percent": 28.1}, "ground_state": {"method": "r²SCAN+rVV10", "program": "dft", "energy_above_hull_meV_per_atom": 6, "magnetic_order": "none"}, "notes_on_the_results": {"notes": ["Every transition is moved up by 0.45 eV, which makes the least direct gap 0.95 eV, as in HSE06. That is also its band gap.", "The transition across r²SCAN+rVV10's least direct gap, at Γ, is allowed: its Kane energy 2|p|²/m is 2.81 eV, as a mean over polarisations. Another strong transition lies only 0.12 eV higher, and isn't counted.", "Some polarisation reaches 1 per μm at 0.97 eV, and at 1.11 eV all of them do, a spread of 0.14 eV. The first polarisation lies nearly perpendicular to the bc plane and the last along b, 90° apart.", "Up to 8 eV, the mean ε₂, smoothed, has peaks of 8.2 at 2.6 eV and 10 at 5.1 eV.", "Light of 589 nm lies above the direct gap, so the index there is the real part of a complex one, which we haven't tested and which can change fast with the wavelength. The mean index rises by 0.1206 from 656 to 486 nm, for an Abbe number of 20.1, which doesn't count, since the crystal absorbs at or near those wavelengths.", "Sunlight (AM1.5G) offers 51.0 mA/cm² above the band gap of 0.95 eV, of which a film 500 nm thick on a mirror, with no reflection at its front, absorbs 46.3. With only the radiative loss of a perfect absorber with that gap, a film's efficiency would be 28.1%.", "Spin–orbit coupling, which is left out, narrows the least direct gap by 0.19 eV, and may move the onsets by as much. The absorption at 589 nm could then be much stronger."]}, "run_times": {"this_property": ["HSE06 single point with band energies (8 atoms, 60 k-points, bands at 1 k-point): 43 s on 16 vCPUs (AMD EPYC).", "HSE06 single point (8 atoms, 60 k-points): 1.9 min on 16 vCPUs (AMD EPYC).", "r²SCAN+rVV10 single point with independent-particle optics, 2 runs (8 atoms, 128 k-points): 61 s (1 k-point for the optics, 12 empty bands) and 21 min (45 empty bands) on 4 vCPUs (AMD EPYC).", "Together these used 2.1 vCPU-hours."]}}